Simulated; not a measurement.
{"formula": "SrAu2GaAl", "space_group": "P4/nmm", "property": "Bader charges", "method": {"name": "r²SCAN, with Bader's analysis of the density", "program": "our DFT code", "known_error": "In our tests on over 100 crystals, our DFT code's and VASP's mean charges of an element differed by 0.01 e in the median, and by about 0.3 e at most, in perchlorates, where our DFT code's match a calculation with all the electrons."}, "notes": ["Sites are numbered by element in the order of the structure's list, and are given only where an element's atoms differ by 0.05 e or more.", "A Bader charge is not an oxidation state: in a salt it's usually smaller, and in an alloy it also counts how the atoms share the space.", "Our own script averages the atoms' charges, and gives any maximum of the density on a bond between two like atoms of a non-metal or metalloid to those atoms.", "Electrons between the atoms, as in an electride, count as an atom's unless the density has a maximum there.", "The values leave out spin–orbit coupling."], "caution": "The crystal's structure or ground state is in some doubt; see the notes after the results.", "values": {"mean_charges_e": {"Sr": 1.43, "Au": -1.67, "Ga": 0.28, "Al": 1.63}, "charges_of_unlike_sites_e": {"Au1": -1.75, "Au2": -1.59}, "mean_basin_volumes_Å3": {"Sr": 18.7, "Au": 30.5, "Ga": 17.5, "Al": 9.5}}, "structure": {"origin_choice": 2, "cell": {"a": 4.51, "c": 10.482}, "sites": [["Sr", "2c", 0.25, 0.25, 0.2541], ["Au", "2a", 0.75, 0.25, 0], ["Au", "2c", 0.25, 0.25, 0.6338], ["Ga", "2b", 0.75, 0.25, 0.5], ["Al", "2c", 0.25, 0.25, 0.8779]], "relaxed_in": "r²SCAN", "starting_structure": "a calculated one from the Open Quantum Materials Database"}, "ground_state": {"method": "r²SCAN", "program": "our DFT code", "energy_above_hull_meV_per_atom": 14, "magnetic_order": "none"}, "notes_on_the_results": {"notes": ["The remaining notes are on the crystal's structure and ground state.", "Another structure of this formula, one from OQMD in space group P4/nmm too but with its atoms arranged differently, lies 11 meV per atom below the crystal."]}, "run_times": {"this_property": ["Our DFT code, r²SCAN single point with Bader charges (10 atoms, 432 k-points): 42 s on 4 vCPUs (AMD EPYC)."]}}